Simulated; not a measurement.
{"formula": "Tl2CdUS4", "space_group": "P2/m", "property": "electric field gradients and quadrupole couplings", "method": {"name": "r²SCAN+rVV10", "program": "dft", "known_error": "In our tests on 74 crystals, none a known magnet or with a U, 83 quadrupole couplings lay typically 10% from the measured ones, but small ones can be far off, and in four salts with nearly degenerate d orbitals Fe's Mössbauer splittings were mostly 1.6 to 3 times too large."}, "notes": ["The gradients are for atoms at rest. Vzz is the tensor's principal value of largest size. A coupling is the size of eQVzz/h, for the isotope's tabulated quadrupole moment Q (Stone, IAEA, INDC(NDS)-0833, 2021). A site's number counts its element's sites in the structure's order.", "Spin–orbit coupling is left out, which can move the gradients at and beside Tl and U. In our tests it moved some heavy elements' by next to nothing, and Bi's in Bi₂Se₃ by over half.", "We haven't compared a gradient at Tl1 and Tl2 with measurement, so the known error doesn't cover it.", "The gradients are those of the magnetic state, whose order, uneven filling of the orbitals or slight distortion can give a site a gradient or an asymmetry that the structure's symmetry forbids. Where it makes a site's atoms differ, the largest is given. An NQR line leaves out the hyperfine field of that order, which would split it.", "The remaining notes are on the crystal's structure and ground state.", "A partly filled 5f shell has several states in r²SCAN, and a calculation can end in one that is up to 0.1 eV per atom above the lowest, with another gap and another ranking of the magnetic orders.", "The ground state's moments on uranium are the spins alone, without the orbital moments that spin–orbit coupling brings. The real moments on uranium, and their order, may be quite different, or they may vanish.", "r²SCAN puts the filled 5f levels of uranium too high and the empty ones too low, so the real gap may be much wider than r²SCAN's.", "The ground state's two gaps alone don't show whether spin–orbit coupling has inverted the bands.", "With spin–orbit coupling a gap in r²SCAN+rVV10 is usually too narrow, unless the bands are inverted, so it needn't be nearer the real one than the gap without.", "r²SCAN+rVV10 can choose the wrong magnetic order, or give one to a crystal that really has none."], "caution": "The crystal's structure or ground state is in some doubt; see the notes after the results.", "structure": {"cell": {"a": 6.688, "b": 4.034, "c": 7.866, "beta": 107.88}, "sites": [["Tl", "1a", 0, 0, 0], ["Tl", "1e", 0.5, 0.5, 0], ["Cd", "1f", 0, 0.5, 0.5], ["U", "1g", 0.5, 0, 0.5], ["S", "2m", 0.2374, 0, 0.6975], ["S", "2n", 0.2726, 0.5, 0.2949]], "relaxed_in": "r²SCAN+rVV10", "starting_structure": "a calculated one from the Alexandria database"}, "values": {"sites": {"Tl1": {"Vzz_1e21_V_per_m2": -7.86, "asymmetry": 0.35}, "Tl2": {"Vzz_1e21_V_per_m2": -8.05, "asymmetry": 0.07}, "Cd": {"Vzz_1e21_V_per_m2": 3.02, "asymmetry": 0.63}, "U": {"Vzz_1e21_V_per_m2": null}, "S1": {"Vzz_1e21_V_per_m2": -4.15, "asymmetry": 0.04, "Vzz_axis": "at 12° to its shortest bond (to U)", "isotope": "33S", "quadrupole_coupling_size_MHz": 6.96, "highest_NQR_line_MHz": 3.48}, "S2": {"Vzz_1e21_V_per_m2": 3.14, "asymmetry": 0.58, "Vzz_axis": "at 80° to its shortest bond (to U)", "isotope": "33S", "quadrupole_coupling_size_MHz": 5.27, "highest_NQR_line_MHz": 2.77}}}, "ground_state": {"method": "r²SCAN+rVV10", "program": "dft", "energy_above_hull_meV_per_atom": 25, "magnetic_order": "ferromagnetic", "kind_of_order_is_decided_in_this_method": false}, "notes_on_the_results": {"notes": ["In 10²¹ V/m², Vzz comes out as +13.6 (asymmetry 0.04) at U. That isn't given as a value, since the f shell may be partly filled, and this calculation can't be relied on for which of its orbitals are filled.", "By Löwdin's projections, S1's p orbital along the axis of Vzz holds 1.58 electrons, and the two across it 1.59 each on average; S2's p orbital along the axis of Vzz holds 1.56 electrons, and the two across it 1.54 each on average. These counts move charge from anions to cations, so they compare only between sites with like neighbours, and to about 0.03 electron. In our tests an imbalance of under 0.2 electron followed the gradient poorly.", "The remaining notes are on the crystal's structure and ground state.", "The magnetic order is undecided, since the states that were compared may fill their orbitals differently.", "The gap depends on the magnetic order: on the k-points of the final runs in r²SCAN+rVV10, an order with opposed spins at +16.0 meV per U has a gap about 0.4 eV wider than the given order's."]}, "run_times": {"this_property": ["r²SCAN+rVV10 single point with electric field gradients (8 atoms, 240 k-points, spin-polarised): 3.4 min on 16 vCPUs (Intel Xeon).", "r²SCAN+rVV10 single point (8 atoms, 240 k-points, spin-polarised): 3.9 min on 16 vCPUs (Intel Xeon).", "Together these used 1.9 vCPU-hours."]}}